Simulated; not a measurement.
{"formula": "Cl", "space_group": "Cmce", "property": "Bader charges", "method": {"name": "r²SCAN+rVV10, with Bader's analysis of the density", "program": "our DFT code", "known_error": "In our tests on over 100 crystals, our DFT code's and VASP's mean charges of an element differed by 0.01 e in the median, and by about 0.3 e at most, in perchlorates, where our DFT code's match a calculation with all the electrons."}, "notes": ["A Bader charge is not an oxidation state: in a salt it's usually smaller, and in an alloy it also counts how the atoms share the space.", "Our own script averages the atoms' charges, and gives any maximum of the density on a bond between two like atoms of a non-metal or metalloid to those atoms.", "The remaining notes are on the crystal's structure and ground state.", "In a crystal of molecules, the gap in r²SCAN+rVV10 was typically 35 to 45% narrower than by G₀W₀ in our tests."], "structure": {"cell": {"a": 6.247, "b": 4.019, "c": 8.143}, "sites": [["Cl", "8f", 0, 0.1245, 0.1075]], "relaxed_in": "r²SCAN+rVV10", "starting_structure": "a measured one from the Crystallography Open Database"}, "values": {"mean_charges_e": {"Cl": 0.0}, "mean_basin_volumes_Å3": {"Cl": 25.6}}, "ground_state": {"method": "r²SCAN+rVV10", "program": "our DFT code", "energy_above_hull_meV_per_atom": 0, "magnetic_order": "none"}, "notes_on_the_results": {"notes": ["The remaining notes are on the crystal's structure and ground state.", "Its volume ends 10% smaller and its cell's b ends 10% shorter than in the measured structure from which it began. The calculation leaves out thermal and zero-point expansion.", "An estimate puts this formula's other structure higher. It rests on a stored DFT result in our DFT code's r²SCAN+rVV10."]}, "run_times": {"this_property": ["Our DFT code, r²SCAN+rVV10 single point with Bader charges (4 atoms, 400 k-points): 5 s on 4 vCPUs (AMD EPYC)."]}}